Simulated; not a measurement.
{"formula": "BaNiN3", "space_group": "C2/m", "property": "orbital make-up of the electronic states", "method": {"name": "r²SCAN, with Löwdin's projections of the states", "program": "our DFT code", "known_error": "In our tests on 61 crystals, our DFT code and VASP agreed within 0.05 eV on a centre and 1 point on a share nine times in ten, but another choice of orbitals often changes a share by 10 to 60% of itself, and typically moves a centre by 0.1 eV, or by 0.3 for an early metal's d and 0.7 for a metal's p."}, "notes": ["Our DFT code projects the states on free atoms' orbitals, made orthogonal by Löwdin's method, and our own script averages over energy, so counts and shares are approximate.", "A shell's centre is the mean energy of the middle 80% of its filled states, over all its element's atoms, and its marks are the means around their 10% and 90% points. Its count includes its share of the bonds, so a formally empty shell has one too.", "What a shell has below the lowest energy that is counted, as in the 2s bands of N, O and F, is left out, so its count can be short.", "Energies are from the valence-band top, and states are counted down to −12 eV, or −17 for Ba 5p. A shell may have gaps between its marks, so its centre is a mean and needn't be a level. Weight in a distant band can pull a mark far out, and the centre too.", "The shares of the highest filled and the lowest empty state are means over any states that are degenerate with them. Those within 0.3 eV can differ, since a flatter band nearby can outweigh that state.", "The rest of the states lies in shells that aren't named, such as most elements' outer s, or in no orbital, as between the atoms. Most metals' empty p shells aren't projected on, so their neighbours' counts and shares take in part of that weight.", "The empty d shell of Ba is projected on for the shares, and not for the counts.", "The d shell of Ba is wide enough to take in part of the neighbours' states, so its weight in the filled states can be too high.", "These states are calculated without spin–orbit coupling, which would split Ba 5p."], "structure": {"cell": {"a": 11.519, "b": 4.411, "c": 7.71, "beta": 101.69}, "sites": [["Ba", "4i", 0.1726, 0, 0.2976], ["Ni", "4i", 0.4647, 0, 0.3572], ["N", "4i", 0.3549, 0, 0.9935], ["N", "4i", 0.3755, 0, 0.5303], ["N", "4i", 0.4014, 0, 0.1404]], "relaxed_in": "r²SCAN", "starting_structure": "a calculated one from the Alexandria database"}, "values": {"filled_shells": {"Ba 5p": {"electrons_per_atom": 6.0, "centre_eV": -12.85, "lower_mark_eV": -14.0, "upper_mark_eV": -11.8}, "Ni 3d": {"electrons_per_atom": 8.4, "centre_eV": -2.73, "lower_mark_eV": -4.6, "upper_mark_eV": -1.3}, "N 2p": {"electrons_per_atom": 3.5, "centre_eV": -5.33, "lower_mark_eV": -8.2, "upper_mark_eV": -0.9}}, "shares_within_0.3_eV_of_the_valence_band_top_percent": {"N 2p": 49, "Ni 3d": 38, "Ba 5d": 10, "the rest": 3}, "shares_within_0.3_eV_of_the_conduction_band_bottom_percent": {"Ni 3d": 49, "N 2p": 35, "Ba 5d": 10, "the rest": 6}, "shares_of_the_highest_filled_state_percent": {"N 2p": 49, "Ni 3d": 40, "Ba 5d": 8, "the rest": 3}, "shares_of_the_lowest_empty_state_percent": {"Ni 3d": 49, "N 2p": 32, "Ba 5d": 15, "the rest": 4}}, "ground_state": {"method": "r²SCAN", "program": "our DFT code", "energy_above_hull_meV_per_atom": 55, "magnetic_order": "none"}, "notes_on_the_results": {"notes": ["The highest energy at which Ba 5p holds most of the states is −12.21 eV, with no empty range between that and the next filled states.", "The remaining notes are on the crystal's structure and ground state.", "At its size, the gap in r²SCAN is typically 20 to 40% too narrow, by our tests, and can be under half the real one."]}, "run_times": {"this_property": ["Our DFT code, r²SCAN single point with density of states, 2 runs (10 atoms, 196 k-points, 1,568-point k-mesh for the density of states): 27 to 44 s each on 16 vCPUs (AMD EPYC).", "Of these, the runs added for the analysis of the shells (methods run: r²SCAN) used 12 vCPU-minutes.", "Of these, the runs added for the analysis of the band edges (methods run: r²SCAN) used 7.2 vCPU-minutes.", "A calculation may also rest on runs that weren't added for it."]}}